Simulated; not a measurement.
{"formula": "SrTiN2", "space_group": "P4/nmm", "property": "point defect", "of": {"defect": "interstitial H"}, "method": {"name": "HSE06 supercell at one k-point, with the atoms held where r²SCAN left them after a search in PBEsol, and corrected for its size", "program": "VASP 6.6.1, with our DFT code for the band gap and the permittivities, and pydefect 0.10.1 for the correction", "known_error": "Hydrogen's levels were 0.09 eV from measured ones on average in eight semiconductors."}, "notes": ["Charges from +1 to −1 were calculated, in a supercell of 64 atoms whose images lie 10.9 Å apart. There, at one mean-value k-point, away from Γ, VASP relaxed twelve defect structures with PBEsol, and then, with r²SCAN, the best at each charge that the defect held. A relaxation stops, often at its first step in the second functional, once it is predicted to gain under 4 meV more in the first or 8 meV in the second, and that gain is counted. One that runs out of steps may have up to 50 meV left. The size correction (after Kumagai and Oba) uses a static permittivity of 19 to 28 by axis.", "Only its likeliest places were calculated, so a lower one may have been missed. Only the nearest neighbours are listed, so longer bonds may be left out.", "A shallow level's depth isn't the hybrid's own, since the model takes its mass and permittivity from the study in r²SCAN.", "The remaining notes are on the crystal's structure and ground state.", "The gap in r²SCAN is typically 20 to 30% too narrow, by our tests."], "caution": "Some of these results are doubtful; see the notes after them.", "values": {"host_band_gap_eV": 1.96, "stable_charges": [1, 0], "transition_levels": [{"charges": "+1/0", "above_valence_band_eV": 1.96, "below_conduction_band_eV": 0.0, "kind": "shallow donor"}]}, "structure": {"origin_choice": 2, "cell": {"a": 3.879, "c": 7.706}, "sites": [["Sr", "2c", 0.25, 0.25, 0.3382], ["Ti", "2c", 0.25, 0.25, 0.9133], ["N", "2a", 0.75, 0.25, 0], ["N", "2c", 0.25, 0.25, 0.6765]], "relaxed_in": "r²SCAN", "starting_structure": "a calculated one from the Materials Project"}, "ground_state": {"method": "r²SCAN", "program": "our DFT code", "energy_above_hull_meV_per_atom": 0, "magnetic_order": "none"}, "notes_on_the_results": {"notes": ["VASP then ran HSE06 on three of the defect's structures and on the perfect cell, with the atoms held. Those are the states that were stable in r²SCAN or might become so, and the hybrid hasn't tested any other charge. The valence-band top is the perfect cell's highest level, moved by r²SCAN's step from its k-point to the true top, and the gap of 2.0 eV is HSE06's by our DFT code.", "As the Fermi level rises through the gap, the defect's charge goes from +1 to 0. (+1/0) is shallow: no deeper state of its electron was found, and a hydrogen-like model with a calculated band mass of 0.32 free-electron masses binds it by under 0.01 eV. No negative state was found to be stable in the gap (though the crossing (+1/−1) lies only 0.15 eV inside the conduction band).", "Counting from the valence-band top, the study from r²SCAN's energies, in the same gap, has (+1/0) shallow, under 0.01 eV from the conduction-band bottom by a hydrogen-like model.", "At a charge of +1, it has 1 N at 1.03 Å.", "In HSE06 some of the charge is in a band at a charge of 0, so that state is left out.", "These further numbers aren't settled. A state at a charge of 0 isn't counted, since some of the charge is in a band. If it is counted, then by HSE06's own states, at +1, 0 and −1, (+1/0) lies 0.45 eV inside the conduction band. The energy of so spread an electron depends on the cell. At its one k-point, the perfect crystal's lowest empty level lies 0.72 eV above the conduction-band bottom, and the electron gains up to 0.14 eV by exchange with itself."]}, "run_times": {"this_property": ["Our DFT code, r²SCAN single point (8 atoms, 72 k-points): 4 s on 4 vCPUs (AMD EPYC).", "Our DFT code, HSE06 single point with band energies (8 atoms, 128 k-points, bands at 4 k-points): 36 s on 16 vCPUs (Intel Xeon).", "Our DFT code, r²SCAN single point with band energies (8 atoms, 216 k-points, bands at 4 k-points): 6 s on 4 vCPUs (Intel Xeon 6975P-C).", "Our DFT code, r²SCAN DFPT Γ-point phonons, permittivity and Born charges with their ground state (8 atoms, 192 k-points, further k-points of its own for the field's response): 53 s on 4 vCPUs (Intel Xeon 6975P-C).", "pydefect, finite-size charge corrections, 14 runs: 2 to 4 s each on 4 vCPUs (AMD EPYC), summing to 33 s.", "Its runs, timed or not, include those on the perfect crystal, and the semilocal search for the defect's structures."]}}